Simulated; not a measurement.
{"formula": "CdSc2Se4", "space_group": "Fd-3m", "property": "point defect", "of": {"defect": "Sc on Cd's site"}, "method": {"name": "r²SCAN+rVV10 supercell at one k-point, searched from several starting structures in PBEsol, corrected for its size, and set against HSE06's band edges", "program": "VASP 6.6.1, with our DFT code for the band edges and the permittivity, and pydefect 0.10.1 for the correction"}, "notes": ["Charges from +1 to −1 were calculated, in a supercell of 56 atoms whose images lie 11.2 Å apart. There, at one mean-value k-point, away from Γ, VASP relaxed ten defect structures with PBEsol, and then, with r²SCAN+rVV10, the best at each charge that the defect held. A relaxation stops, often at its first step in the second functional, once it is predicted to gain under 4 meV more in the first or 8 meV in the second, and that gain is counted. One that runs out of steps may have up to 50 meV left. The size correction (after Kumagai and Oba) uses a static permittivity of 15.5.", "Only the nearest neighbours are listed, so longer bonds may be left out."], "caution": "Some of these results are doubtful; see the notes after them.", "structure": {"origin_choice": 2, "cell": {"a": 11.229}, "sites": [["Cd", "8a", 0.125, 0.125, 0.125], ["Sc", "16d", 0.5, 0.5, 0.5], ["Se", "32e", 0.2596, 0.2596, 0.2596]], "relaxed_in": "r²SCAN+rVV10", "starting_structure": "a calculated one from the Materials Project"}, "values": {"host_band_gap_eV": 1.36, "stable_charges": [1, 0], "transition_levels": [{"charges": "+1/0", "above_valence_band_eV": 1.34, "below_conduction_band_eV": 0.01, "kind": "shallow donor"}], "formation_energy_with_fermi_level_at_valence_band_top_eV": {"+1": -0.56, "0": 0.78}, "formation_energy_with_fermi_level_in_mid_gap_eV": 0.11, "growth_for_these_energies": {"favours_the_defect": "most", "chemical_potentials_from_elements_at_0_K_eV": {"Sc": -2.73, "Cd": 0.0}, "in_equilibrium_with": ["elemental Cd", "solid Sc₂Se₃ from the Materials Project"]}, "opposite_growth": {"chemical_potentials_from_elements_at_0_K_eV": {"Sc": -4.95, "Cd": -1.45}, "in_equilibrium_with": ["elemental Se", "solid CdSe from the Materials Project"], "adds_to_formation_energy_eV": 0.76}}, "ground_state": {"method": "r²SCAN+rVV10", "program": "our DFT code", "energy_above_hull_meV_per_atom": 0, "magnetic_order": "none"}, "notes_on_the_results": {"notes": ["Aligned by the mean electrostatic potential, HSE06's valence-band top lies 0.23 eV below r²SCAN+rVV10's, and its conduction-band bottom 0.27 eV above r²SCAN+rVV10's, whose gap is 0.86 eV with the supercell's settings. Unless it is said below, a deep level stays put while those edges move, so its depth changes by that edge's shift.", "The level (+1/0) is shallow: no deeper state of its electron was found by a search that began in PBEsol, and a hydrogen-like model with a calculated band mass of 0.25 free-electron masses binds it by roughly 0.014 eV.", "At a charge of +1, it has 4 Se at 2.56 Å, where Cd had 4 Se at 2.62 Å.", "Where Sc has a partly filled d or f shell, its levels are less sure, since r²SCAN misplaces such a shell. At a charge of −1 the extra electrons spread widely from each of the search's usual starting structures that settled in PBEsol, whose conduction band lies too low. So four distorted starting structures were relaxed again at a k-point where that band lies 0.71 eV higher. None gave a settled structure with those electrons localised in the gap. A DX centre isn't ruled out.", "With the Fermi level less than 0.56 eV above the valence-band top its energy is below zero, so it would form until it had pushed the Fermi level back.", "The remaining notes are on the crystal's structure and ground state.", "At its size, the gap in r²SCAN+rVV10 is typically 20 to 40% too narrow, by our tests, and can be under half the real one."], "on_the_method": {"known_error": "This sort of defect wasn't checked systematically, but donors' levels deeper than 0.1 eV were 0.4 eV from measured ones on average, and anion vacancies' 0.6 eV; formation energies were 0.5 eV off for Schottky and Frenkel pairs, nearly all in halides, and a like calculation of neutral oxygen vacancies was 0.8 eV off."}}, "run_times": {"this_property": ["Our DFT code, r²SCAN single point, 2 runs (14 atoms): 6 s (3×3×3 k-mesh) and 10 s (5×5×5 k-mesh) on 4 vCPUs (AMD EPYC).", "Our DFT code, r²SCAN single point with band energies, 2 runs (14 atoms, 4×4×4 k-mesh): 10 s (bands at 2 k-points) and 20 s (bands at 32 k-points) on 4 vCPUs (AMD EPYC).", "Our DFT code, HSE06 single point (14 atoms, 4×4×4 k-mesh): 33 s on 16 vCPUs (AMD EPYC 9R45).", "Our DFT code, r²SCAN single point with band energies (14 atoms, 4×4×4 k-mesh, bands at 4 k-points): 5 s on 4 vCPUs (AMD EPYC 9R45).", "Our DFT code, r²SCAN DFPT Γ-point phonons, permittivity and Born charges with their ground state (14 atoms, 4×4×4 k-mesh, 6×6×6 k-mesh for the density and further k-points of its own for the field's response): 2.4 min on 4 vCPUs (Intel Xeon 6975P-C).", "pydefect, finite-size charge corrections, 9 runs: 2 to 3 s each on 4 vCPUs, summing to 19 s.", "Its runs, timed or not, include those on the perfect crystal, and any on an element, but not those behind its hull of competing phases."]}}